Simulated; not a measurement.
{"formula": "Co4TeO8", "space_group": "P-1", "property": "relaxed structure and formation energy", "method": {"name": "r²SCAN+U (U = 2.3 eV on Co)", "program": "dft", "known_error": "On oxides and halides with a U in our tests, it missed measured formation enthalpies by 0.03 eV per atom and volumes by 1% on average. Its competing phases and elements may have used any of our builds. Put on one zero, their energies agreed within 0.13 meV per atom in nine of ten, but about one magnetic run in fifty ended in another state."}, "notes": ["DFT took every step of the relaxation. No distortion of lower symmetry was looked for, except any that an order of spins or orbitals brings, so the crystal may be unstable against one.", "The values with spin–orbit coupling rest on a further run, with no atom moved and the spins started along c. All the others leave it out.", "The hull is built from a list of measured and predicted phases of these elements, in the same method. Most of those were relaxed by a learned potential and then loosely by DFT, which in a few left the potential's cell as it was.", "The energies of the metals with a U, and of O₂, F₂ and Cl₂, each have a shift that is fitted to measured formation enthalpies.", "A label such as Co1 counts that element's sites, in the structure's order.", "The formation energy is relative to Co's fitted energy, trigonal Te and O₂'s fitted energy.", "In our tests on oxides, the gap in r²SCAN with a U missed measured ones by 0.5 eV on average, and was about as often too wide as too narrow.", "r²SCAN+U can choose the wrong magnetic order, or give one to a crystal that really has none.", "With a U, an order of the d orbitals can distort a crystal far more than it really does."], "caution": "Some of these results are doubtful; see the notes after them.", "structure": {"cell": {"a": 5.88, "b": 6.029, "c": 10.082, "alpha": 91.23, "beta": 102.61, "gamma": 119.11}, "sites": [["Co", "1a", 0, 0, 0], ["Co", "1b", 0, 0, 0.5], ["Co", "1c", 0, 0.5, 0], ["Co", "1d", 0.5, 0, 0], ["Co", "1g", 0, 0.5, 0.5], ["Co", "1h", 0.5, 0.5, 0.5], ["Co", "2i", 0.0075, 0.2526, 0.7495], ["Te", "1e", 0.5, 0.5, 0], ["Te", "1f", 0.5, 0, 0.5], ["O", "2i", 0.1883, 0.346, 0.5919], ["O", "2i", 0.188, 0.8458, 0.0932], ["O", "2i", 0.2406, 0.4033, 0.1066], ["O", "2i", 0.2441, 0.9008, 0.6084], ["O", "2i", 0.2589, 0.1035, 0.3889], ["O", "2i", 0.2662, 0.151, 0.8971], ["O", "2i", 0.2678, 0.6529, 0.3969], ["O", "2i", 0.2861, 0.6123, 0.8816]], "relaxed_in": "r²SCAN+U (U = 2.3 eV on Co)", "before_relaxation": {"source": "a calculated one from the Materials Project", "space_group": "C2/m", "cell": {"a": 10.431, "b": 6.108, "c": 10.264, "beta": 105.1}, "sites": [["Co", "2a", 0, 0, 0], ["Co", "2d", 0, 0.5, 0.5], ["Co", "4e", 0.25, 0.25, 0], ["Co", "4f", 0.25, 0.25, 0.5], ["Co", "4i", 0.2487, 0, 0.7519], ["Te", "2b", 0, 0.5, 0], ["Te", "2c", 0, 0, 0.5], ["O", "4i", 0.131, 0, 0.3944], ["O", "4i", 0.1557, 0, 0.908], ["O", "4i", 0.3472, 0, 0.6004], ["O", "4i", 0.3785, 0, 0.1116], ["O", "8j", 0.1119, 0.2265, 0.6105], ["O", "8j", 0.1193, 0.2708, 0.1065]]}}, "values": {"formation_energy_eV_per_atom": -1.149, "energy_above_hull_meV_per_atom": 136, "band_gap_eV": 0.8, "gap_is_direct": false, "least_direct_gap_eV": 1.06, "density_g_per_cm3": 5.42, "volume_Å3_per_atom": 11.59, "magnetic_order": "ferrimagnetic", "kind_of_order_is_decided_in_this_method": true, "net_moment_μB_per_formula_unit": 1.0, "formation_energy_with_spin_orbit_eV_per_atom": -1.144, "band_gap_with_spin_orbit_eV": 0.8, "dimensions_of_bonding": 3, "is_polar": false, "nearest_neighbours_Å": {"Co–O": 1.88, "Te–O": 1.92}, "neighbours": {"Co1 and Co5": "6 O (4 at 1.88 to 1.94 and 2 at 2.22 Å) [CoO₆ octahedron, uneven bonds, angles 77 to 103°]", "Co2": "6 O (2 at 1.91 and 4 at 1.95 Å) [CoO₆ octahedron, angles 82 to 98°]", "Co3": "6 O (2 at 1.91, 2 at 1.92 and 2 at 2.13 Å) [CoO₆ octahedron, uneven bonds, angles 81 to 99°]", "Co4 and Co6": "6 O at 2.05 to 2.21 Å [CoO₆ octahedron, angles 79 to 101°]", "Co7": "6 O at 2.04 to 2.24 Å [CoO₆ octahedron, angles 77 to 103°]", "Te1 and Te2": "6 O at 1.92 to 1.97 Å [TeO₆ octahedron, angles 82 to 98°]", "O1 and O2": "4 Co at 1.88 to 2.09 Å", "O3 and O4": "2 Co (1 at 1.91 to 1.95 and 1 at 2.22 Å) and 1 Te at 1.92 Å", "O5 and O7": "3 Co at 1.94 to 2.24 Å and 1 Te at 1.96 Å", "O6": "3 Co (1 at 1.93, 1 at 2.10 and 1 at 2.20 Å) and 1 Te at 1.97 Å", "O8": "1 Te at 1.92 Å and 3 Co (1 at 2.13, 1 at 2.15 and 1 at 2.20 Å)"}, "shortest_distances_of_other_pairs_Å": {"Co–Co": 2.89}, "lowest_mixture_of_other_formulas": [{"formula": "Co3O4", "space_group": "Fd-3m", "share_of_atoms": 0.538, "formation_energy_eV_per_atom": -1.309, "structure_is_from": "the Materials Project"}, {"formula": "CoTeO4", "space_group": "P2_1/c", "share_of_atoms": 0.462, "formation_energy_eV_per_atom": -1.258, "structure_is_from": "the Materials Project"}], "energy_above_that_mixture_meV_per_atom": 136}, "notes_on_the_results": {"notes": ["The crystal's relaxation began in space group C2/m with 26 atoms in the primitive cell, and didn't keep that symmetry.", "Through its 6 O, each Co shares edges with 4 to 6 Co and 2 Te, and corners with 0 to 6 Co (Co–O–Co 157 to 169°). Through its 6 O, each Te shares edges with 8 Co.", "Started from a learned potential's guess instead, DFT ends with 10 of the 26 atoms over 0.15 Å from the places that are given, by up to 0.22 Å for O, in a cell that is strained by up to 3%. That is 118 meV higher for all 26 atoms together, though on another k-mesh.", "Another structure of this formula, one from the Materials Project in space group P-1 too, with much the same sites, lies 13 meV per atom above the crystal.", "Occupations of the d shells' natural orbitals, out of 1 for each spin, with U = 2.3 eV on Co: Co4, majority 1.00 × 3, 0.99 × 2 and minority 0.99, 0.98, 0.14, 0.11, 0.03; Co6, majority 1.00 × 3, 0.99 × 2 and minority 0.99 × 2, 0.14, 0.10, 0.04; Co3, majority 1.00 × 2, 0.99 × 2, 0.59 and minority 0.99, 0.98, 0.31, 0.20, 0.09; Co1, majority 1.00 × 3, 0.99, 0.58 and minority 0.99 × 2, 0.32, 0.17, 0.10. Other sites are left out.", "The electrons with a U may settle in several states, and this is the lowest that a search found in this cell. The orbitals with a U have less symmetry than the starting structure, and the atoms were free to follow.", "The band gap is indirect, from Γ to a point near k = (−0.54, 0.4, 0.41). Both edges of the gap belong to the majority spin. The least direct gap within one spin lies at a point near k = (−0.44, 0.36, 0.31). Here k is in the reciprocal axes of the conventional cell."]}, "run_times": {"relaxation_and_ground_state": ["The learned potential PET-OMat, first guess at the structure, which DFT may not use (26 atoms): 10 s on 4 vCPUs (Intel Xeon).", "r²SCAN+U single point, 10 runs (26 atoms): from 12 s (24 k-points, spin-polarised, light settings) to 68 s (32 k-points, spin-polarised) on 4 vCPUs (AMD EPYC), summing to 5.2 min.", "r²SCAN+U single point, 190 runs: from 7 s (26 atoms, 48 k-points, light settings) to 2.1 min (52 atoms, 72 k-points, spin-polarised) on 16 vCPUs, summing to 79 min.", "r²SCAN+U search for the lowest filling of the orbitals, 6 runs (26 atoms, spin-polarised, light settings): from 51 s (12 k-points) to 32 min (15 k-points) on 4 vCPUs (AMD EPYC), summing to 68 min.", "r²SCAN+U relaxation, 23 runs (spin-polarised): from 26 s (26 atoms, 36 k-points, 8 steps) to 6.7 min (52 atoms, 32 k-points, 16 steps) on 16 vCPUs (AMD EPYC), summing to 39 min.", "r²SCAN+U single point with band energies, 4 runs (26 atoms, spin-polarised): from 18 s (48 k-points, bands at 22 k-points) to 1.9 min (144 k-points, bands at 261 k-points) on 16 vCPUs (AMD EPYC), summing to 3.9 min.", "r²SCAN+U+SOC single point with band energies (26 atoms, 48 k-points, bands at 22 k-points): 46 s on 16 vCPUs (AMD EPYC).", "Together these used 38 vCPU-hours."]}}